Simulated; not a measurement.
{"formula": "Co2Ni", "space_group": "Cmcm", "property": "plasma frequency and Fermi velocity", "method": {"name": "r²SCAN", "program": "The DFT code and BoltzTraP2 26.3.1", "known_error": "In our tests on 28 metals, its plasma frequencies missed the measured ones by 13% in the median and were mostly too high, most of all in the magnets Fe and FeSn, at 1.7 and 2.6 times the measured."}, "notes": ["BoltzTraP2 interpolated the bands from 3520 irreducible k-points. The sums over the Fermi surface are at 300 K, without spin–orbit coupling. The plasma frequency is Drude's, unscreened. All electrons are taken to have one mean free path λ, which isn't calculated. Correlations that make electrons heavier are left out.", "These are the figures of the magnetic order that is given, and can change much with that order.", "The remaining notes are on the crystal's structure and ground state.", "r²SCAN puts the magnetic metals Cr, Fe and Co too low in energy beside many of their compounds, so one that has been made can seem unstable, most of all where that element is among its competing phases.", "r²SCAN can give a metal moments that are too large, or that the real one lacks, and can choose the wrong order."], "values": {"plasma_frequency_eV": 6.23, "rms_fermi_velocity_1e5_m_per_s": 4.92, "resistivity_times_mean_free_path_1e-16_ohm_m2": 8.93, "lowest_plasma_frequency_eV": 6.12, "highest_plasma_frequency_eV": 6.33, "resistivity_times_mean_free_path_along_best_axis_1e-16_ohm_m2": 8.58, "resistivity_times_mean_free_path_along_worst_axis_1e-16_ohm_m2": 9.31, "spin_polarisation_of_current_percent": 76}, "structure": {"cell": {"a": 7.41, "b": 4.304, "c": 3.984}, "sites": [["Co", "8g", 0.1675, 0.1626, 0.25], ["Ni", "4c", 0, 0.6608, 0.25]], "relaxed_in": "r²SCAN", "starting_structure": "a calculated one from the Alexandria database"}, "ground_state": {"method": "r²SCAN", "program": "dft", "energy_above_hull_meV_per_atom": 15, "magnetic_order": "ferromagnetic"}, "notes_on_the_results": {"notes": ["The plasma frequency is 6.33 eV along a, 6.25 along b and 6.12 along c, with a root mean square of 6.23.", "The resistivity times λ is 8.58 × 10⁻¹⁶ Ω m² along a, 8.92 along b and 9.31 along c, with a harmonic mean of 8.93.", "The mean plasma frequency is 5.84 eV for the majority spin and 2.17 eV for the minority spin, which add in squares. In these sums the two spins have 0.13 and 0.52 states per eV and atom, with root-mean-square velocities of 10.3 and 1.92 × 10⁵ m/s. With one relaxation time, the current's spin polarisation is 76%, in favour of the majority spin."]}, "run_times": {"this_property": ["r²SCAN single point with band energies, 15 runs (6 atoms, 1,344 k-points, spin-polarised): from 14 s (bands at 320 k-points) to 24 s (bands at 423 k-points) on 16 vCPUs (AMD EPYC), summing to 4.7 min.", "BoltzTraP2, band interpolation and Boltzmann transport, 3 runs (6 atoms, 12 bands): from 26 s (195 irreducible k-points) to 36 s (492 irreducible k-points) on 4 vCPUs (AMD EPYC), summing to 92 s.", "BoltzTraP2, band interpolation and Boltzmann transport (6 atoms, 12 bands, 3,520 irreducible k-points): 1.7 min on 32 vCPUs (AMD EPYC).", "Together these used 2.3 vCPU-hours."]}}